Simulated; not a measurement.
{"formula": "SrMg2As2", "space_group": "P-3m1", "property": "point defect", "of": {"defect": "interstitial Mg"}, "method": {"name": "DD-RSH-CAM supercell at one k-point, with the atoms held where r²SCAN+rVV10 left them after a search in PBEsol, and corrected for its size", "program": "VASP 6.6.1, with our DFT code for the band gap and the permittivities, and pydefect 0.10.1 for the correction"}, "notes": ["Charges from +2 to 0 were calculated, in a supercell of 50 atoms whose images lie 10.6 Å apart. There, at one mean-value k-point, away from Γ, VASP relaxed six defect structures with PBEsol, and then, with r²SCAN+rVV10, the best at each charge that the defect held. A relaxation stops, often at its first step in the second functional, once it is predicted to gain under 4 meV more in the first or 8 meV in the second, and that gain is counted. One that runs out of steps may have up to 50 meV left. The size correction (after Kumagai and Oba) uses a static permittivity of 12.4 to 14.2 by axis.", "Only its likeliest places were calculated, so a lower one may have been missed.", "The remaining notes are on the crystal's structure and ground state.", "The gap in r²SCAN+rVV10 is typically 20 to 30% too narrow, by our tests."], "caution": "Some of these results are doubtful; see the notes after them.", "structure": {"cell": {"a": 4.401, "c": 7.385}, "sites": [["Sr", "1a", 0, 0, 0], ["Mg", "2d", "1/3", "2/3", 0.3715], ["As", "2d", "1/3", "2/3", 0.738]], "relaxed_in": "r²SCAN+rVV10", "starting_structure": "a calculated one from the Materials Project"}, "values": {"stable_charges": null, "transition_levels": null}, "ground_state": {"method": "r²SCAN+rVV10", "program": "our DFT code", "energy_above_hull_meV_per_atom": 0, "magnetic_order": "none"}, "notes_on_the_results": {"notes": ["VASP then ran DD-RSH-CAM on three of the defect's structures and on the perfect cell, with the atoms held. Those are the states that were stable in r²SCAN or might become so, and the hybrid hasn't tested any other charge. The valence-band top is the perfect cell's highest level, moved by r²SCAN's step from its k-point to the true top, and the gap of 2.1 eV is DD-RSH-CAM's by our DFT code. DD-RSH-CAM's share of exact exchange falls from 100% at short range to 13% at long range, which is the inverse of the crystal's electronic permittivity, and is half way between at 0.4 Å.", "Its levels in DD-RSH-CAM aren't settled, since at a charge of +1 and 0 a carrier has a wide orbital, which in so small a cell gains up to 0.2 eV too much by exchange with itself.", "Counting from the valence-band top, the study from r²SCAN+rVV10's energies, in HSE06's gap of 2.0 eV, has (+2/+1) at 1.39 eV; (+1/0) at 1.67 eV. That puts (+2/+1) 0.56 eV and (+1/0) 0.28 eV below HSE06's conduction-band bottom.", "These further numbers aren't settled. By DD-RSH-CAM's own states, at +2, +1 and 0, (+2/+1) lies 0.73 eV below the conduction-band bottom, and (+1/0) lies 0.45 eV below the conduction-band bottom. The energy of so spread an electron depends on the cell. At its one k-point, the perfect crystal's lowest empty level lies 0.17 eV above the conduction-band bottom, and the electron gains up to 0.23 eV by exchange with itself."], "on_the_method": {"known_error": "This sort of defect wasn't checked systematically, but donors' levels deeper than 0.1 eV were 0.4 eV from measured ones on average, and anion vacancies' 0.2 eV."}}, "run_times": {"this_property": ["Our DFT code, r²SCAN DFPT permittivity and Born charges with their ground state (5 atoms, 144 k-points, 320-point k-mesh for the density and further k-points of its own for the field's response): 38 s on 4 vCPUs (AMD EPYC).", "Our DFT code, RPA@r²SCAN dielectric matrix at one q-point with its ground state (5 atoms, 9 k-points, 1,112 empty bands, 150 eV screening cutoff): 17 s on 16 vCPUs (AMD EPYC).", "Our DFT code, DD-RSH-CAM single point (5 atoms, 75 k-points): 12 s on 16 vCPUs (AMD EPYC).", "Our DFT code, DD-RSH-CAM's screened stand-in single point with band energies (5 atoms, 75 k-points, bands at 4 k-points): 27 s on 16 vCPUs (AMD EPYC).", "Our DFT code, r²SCAN single point, 2 runs (5 atoms): 6 s (75 k-points) and 7 s (375 k-points) on 4 vCPUs (AMD EPYC).", "Our DFT code, r²SCAN single point with band energies, 2 runs (5 atoms, 75 k-points): 7 s (bands at 25 k-points) and 9 s (bands at 69 k-points) on 4 vCPUs (AMD EPYC).", "Our DFT code, HSE06 single point with band energies (5 atoms, 75 k-points, bands at 4 k-points): 20 s on 16 vCPUs (AMD EPYC).", "Our DFT code, r²SCAN single point with band energies (5 atoms, 196 k-points, bands at 4 k-points): 6 s on 4 vCPUs (AMD EPYC).", "Our DFT code, r²SCAN DFPT Γ-point phonons, permittivity and Born charges with their ground state (5 atoms, 144 k-points, 320-point k-mesh for the density and further k-points of its own for the field's response): 20 s on 16 vCPUs (AMD EPYC).", "pydefect, finite-size charge corrections, 8 runs: 2 to 4 s each on 4 vCPUs, summing to 23 s.", "Its runs, timed or not, include those on the perfect crystal, and the semilocal search for the defect's structures."]}}